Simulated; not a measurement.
{"formula": "Sc12Ni5Zn", "space_group": "Immm", "property": "magnetic ground state among collinear orders", "method": {"name": "r²SCAN", "program": "dft", "known_error": "On metals of V to Ni other than oxides and halides in our tests, it told rightly whether a magnet has a net moment or is an antiferromagnet in 82 of 96, made strong magnets' net moments 14% too large on average, and gave moments to 13 of 22 that have no magnetic order. Its competing phases and elements may have used any of our builds. Put on one zero, their energies agreed within 0.13 meV per atom in nine of ten, but about one magnetic run in fifty ended in another state."}, "structure": {"cell": {"a": 8.719, "b": 8.725, "c": 9.083}, "sites": [["Sc", "8l", 0, 0.2974, 0.3264], ["Sc", "8m", 0.193, 0, 0.231], ["Sc", "8n", 0.1811, 0.279, 0], ["Ni", "2a", 0, 0, 0], ["Ni", "4e", 0.352, 0, 0], ["Ni", "4j", 0.5, 0, 0.3737], ["Zn", "2c", 0.5, 0.5, 0]], "relaxed_in": "r²SCAN", "starting_structure": "a calculated one from the Alexandria database"}, "values": {"magnetic_order": "none", "kind_of_order_is_decided_in_this_method": true, "net_moment_μB_per_formula_unit": 0.0}, "ground_state": {"method": "r²SCAN", "program": "dft", "energy_above_hull_meV_per_atom": 13}, "notes_on_the_results": {"notes": ["No lower state came from starting with parallel or opposed spins. The first, coarse run had moments, which died in the relaxation."]}}